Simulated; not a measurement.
{"formula": "LaV2Al20", "space_group": "Fd-3m", "property": "relaxed structure and ground state", "method": {"name": "LAK", "program": "VASP 6.6.1", "in_general": "The crystal is relaxed with density functional theory in VASP, a plane-wave PAW code, using LAK, a meta-GGA functional, with spin. DFT starts from a learned potential's guess (PET-MAD or PET-OMat) where that lies near the starting structure, and from the starting structure too where the guess goes far. A few collinear magnetic orders are tried wherever a moment survives, and the relaxation keeps the starting symmetry unless such an order lowers it. All this is at 0 K, for perfectly ordered crystals, without zero-point energy, spin–orbit coupling, a Hubbard U or long-range dispersion forces. VASP gives the energies, forces and stresses, and our own optimiser moves the atoms and the cell, with the stress corrected for the finite cutoff."}, "values": {"volume_Å3_per_atom": 16.63, "density_g_per_cm3": 3.39, "formation_energy_eV_per_atom": -0.207, "band_gap_eV": 0.0, "magnetic_order": "none"}, "structure": {"origin_choice": 2, "cell": {"a": 14.518}, "sites": [["La", "8a", 0.125, 0.125, 0.125], ["V", "16d", 0.5, 0.5, 0.5], ["Al", "16c", 0, 0, 0], ["Al", "48f", 0.4876, 0.125, 0.125], ["Al", "96g", 0.0584, 0.0584, 0.327]], "relaxed_in": "LAK", "starting_structure": "a measured one from the Crystallography Open Database", "before_relaxation": {"space_group": "Fd-3m", "origin_choice": 2, "cell": {"a": 14.623}, "sites": [["La", "8a", 0.125, 0.125, 0.125], ["V", "16d", 0.5, 0.5, 0.5], ["Al", "16c", 0, 0, 0], ["Al", "48f", 0.4871, 0.125, 0.125], ["Al", "96g", 0.0586, 0.0586, 0.3264]]}}, "measured": ["Measured at 293 K: a = 14.623 Å (Kangas et al., Journal of Solid State Chemistry, 2012; COD 1562867). The relaxed volume is 2.1% smaller. In the measured cell, the relaxed fractional coordinates put every atom within 0.01 Å of its measured place."], "notes_on_the_results": {"notes": ["Relaxed LaV₂Al₂₀: space group Fd-3m, 46 atoms in the primitive cell, 16.63 Å³ per atom, 3.39 g/cm³", "Neighbours: La has 16 Al (4 at 3.14 and 12 at 3.24 Å). V has 12 Al (6 at 2.57 and 6 at 2.78 Å) [icosahedron]. Al1 has 12 Al at 3.12 Å and 2 La at 3.14 Å. Al2 has 2 V at 2.57 Å and 10 Al (2 at 2.70, 4 at 2.82 and 4 at 2.83 Å). Al3 has 10 Al at 2.70 to 3.12 Å, 1 V at 2.78 Å and 1 La at 3.24 Å.", "Formation energy: −0.207 eV per atom, from double hcp La (space group P6_3/mmc, antiferromagnetic in LAK, unlike the real metal), bcc V (space group Im-3m, antiferromagnetic in LAK, unlike the real metal) and fcc Al (space group Fm-3m).", "Magnetism: no moments survive from a start with parallel spins.", "Band gap (LAK): none, so it is a metal. The density of states at the Fermi level, averaged over about 0.1 eV, is 0.29 per eV per atom."]}, "run_times": {"this_calculation": ["The learned potential PET-OMat, first guess at the structure, which DFT may not use (46 atoms): 14 s on 4 vCPUs (AMD EPYC).", "VASP, LAK single point (46 atoms, 2×2×2 k-mesh, spin-polarised, light settings): 17 min on 4 vCPUs (AMD EPYC).", "VASP, LAK single point (46 atoms, 4×4×4 k-mesh): 7.8 min on 16 vCPUs (AMD EPYC).", "The learned potential PET-OMat, finite-difference Hessian to precondition DFT's relaxation, 2 runs (46 atoms): 13 s each on 4 vCPUs.", "VASP, LAK relaxation, 2 runs (46 atoms): 15 min (3×3×3 k-mesh, 4 steps) and 19 min (4×4×4 k-mesh, 3 steps) on 16 vCPUs (AMD EPYC).", "VASP, LAK single point with band energies (46 atoms, 4×4×4 k-mesh, bands at 22 k-points): 20 min on 16 vCPUs (AMD EPYC).", "Together these used 18 vCPU-hours."]}}